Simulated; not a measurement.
{"formula": "MgSiP2", "space_group": "I-42d", "property": "the gap in a hybrid made for molecules, with unscreened exchange at long range", "method": {"name": "a long-range corrected hybrid, starting from the crystal as relaxed in r²SCAN", "program": "dft", "settings": {"hybrid": "LC-wPBE"}, "run_in": "LC-ωPBE", "as_run": ["The DFT code calculated the crystal as relaxed in r²SCAN, with no atom moved, in LC-ωPBE, which has no exact exchange at short range and 100% at long range, on PBE."], "in_general": "CAM-B3LYP (Yanai et al., 2004) and LC-ωPBE (Vydrov and Scuseria, 2006) lack a crystal's screening. Spin–orbit coupling and zero-point motion are left out. Allowing for those, in our tests CAM-B3LYP's gaps were 1 to 3 eV too wide in semiconductors and main-group oxides, and LC-ωPBE's 4 to 5, reaching 5 and 7 with partly filled d shells. CAM-B3LYP was within about 1 eV in alkali halides and alkaline-earth fluorides. The DFT code gives the levels and the moments. Our own scripts find the band edges, taking levels between the k-mesh's points from a like hybrid of shorter range."}, "notes": ["The DFT code calculated the crystal as relaxed in r²SCAN, with no atom moved, in LC-ωPBE, which has no exact exchange at short range and 100% at long range, on PBE."], "values": {"band_gap_by_LC-ωPBE_in_eV": 6.34}, "structure": {"cell": {"a": 5.721, "c": 10.195}, "sites": [["Mg", "4a", 0, 0, 0], ["Si", "4b", 0, 0, 0.5], ["P", "8d", 0.2927, 0.25, 0.125]], "relaxed_in": "r²SCAN", "starting_structure": "a calculated one from the Open Quantum Materials Database"}, "notes_on_the_results": {"notes": ["Band gap (LC-ωPBE): 6.34 eV, direct, at Γ. r²SCAN's own gap is 1.62 eV, and direct."]}, "run_times": {"this_calculation": ["LC-ωPBE single point (8 atoms, 75 k-points): 16 s on 16 vCPUs (AMD EPYC).", "The DFT code, double-range-separated hybrid single point with band energies (8 atoms, 75 k-points, bands at 3 k-points): 68 s on 16 vCPUs (Intel Xeon).", "Together these used 22 vCPU-minutes."]}}